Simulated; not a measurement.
{"formula": "HfNiIrAl", "space_group": "F-43m", "property": "surface energy and work function", "of": {"face": "(1 1 1)", "terminations": ["Hf, with Ir at 0.89 Å beneath it as cut", "Ni, with Al at 0.89 Å beneath it as cut"]}, "method": {"name": "r²SCAN on a slab", "program": "dft", "known_error": "In our r²SCAN tests on four faces of Fe and Ni, work functions were 0.25 to 1.0 eV too low, and Fe's mean surface energy matched measurement; other magnets' are untested."}, "notes": ["The slab was started in the crystal's magnetic order, and no other was tried at the face.", "The surface stress is rough: in our test on one face of a metal, it went from 0.8 to 1.9 N/m with the mesh and the thickness.", "The moments are sizes, for each element's outermost atoms, however deep those lie. Each is within a sphere whose radius is about 0.4 of its atom's shortest bond, so a change in that bond at the face changes the value by that alone.", "The cut breaks 18.1 Hf–Al (3.10 Å), 18.1 Hf–Ni (2.68 Å), 18.1 Ni–Ir (3.10 Å), 6.0 Hf–Ir (2.68 Å), 6.0 Ir–Al (2.68 Å) and 6.0 Ni–Al (2.68 Å) bonds per nm², for the two new faces together.", "The slab's two sides differ, so its energy and stress are their means, and any pair of numbers is in the order of the terminations.", "The slab is bare and stoichiometric. A learned potential (PET-OMat) chose its cut and starting positions, from which r²SCAN relaxed it, with its middle held. A reconstruction may have been missed, and no other thickness was tried.", "The values leave out spin–orbit coupling.", "The remaining notes are on the crystal's structure and ground state.", "r²SCAN can give a metal moments that are too large, or that the real one lacks, and can choose the wrong order."], "structure": {"cell": {"a": 6.195}, "sites": [["Hf", "4a", 0, 0, 0], ["Ni", "4c", 0.25, 0.25, 0.25], ["Ir", "4d", 0.75, 0.75, 0.75], ["Al", "4b", 0.5, 0.5, 0.5]], "relaxed_in": "r²SCAN", "starting_structure": "a calculated one from the Alexandria database", "slab": {"atoms": 16, "thickness_A": 14.3, "surface_cell": {"a": 4.38, "b": 4.38, "gamma": 120.0}}}, "values": {"mean_surface_energy_J_per_m2": 2.12, "work_function_eV": [2.85, 4.28], "mean_tensile_surface_stress_averaged_over_directions_N_per_m": 3.9, "outer_atoms_move_out_from_slab_middle_A": [{"Hf": -0.02}, {"Ni": -0.36}], "moment_within_spheres_of_topmost_atoms_μB": [{"Ni": 0.43}, {"Ni": 0.11}], "their_moment_within_spheres_in_the_crystal_μB": [{"Ni": 0.67}, {"Ni": 0.67}]}, "ground_state": {"method": "r²SCAN", "program": "dft", "energy_above_hull_meV_per_atom": 9, "magnetic_order": "antiferromagnetic"}, "notes_on_the_results": {"notes": ["Another cut of this face gives 2.06 J/m², as the mean of its two sides.", "The remaining notes are on the crystal's structure and ground state.", "Spin–orbit coupling takes the ground state's density of states at the Fermi level from 0.05 to 0.10 per eV per atom."]}, "run_times": {"this_property": ["The learned potential PET-OMat, first guess at the structure, which DFT may not use (8 atoms): 9 s on 4 vCPUs (AMD EPYC).", "The learned potential PET-OMat, screening and relaxations of candidate slabs, 3 runs (at most 96 atoms): from 37 s (1 face) to 86 s (8 faces) on 16 vCPUs (AMD EPYC), summing to 2.8 min.", "r²SCAN relaxation in a fixed cell, 10 runs (spin-polarised, cell with vacuum): from 31 s (16 atoms, 81 k-points, 4 steps) to 8.9 min (32 atoms, 45 k-points, 6 steps) on 16 vCPUs (Intel Xeon), summing to 33 min.", "r²SCAN single point, 9 runs (spin-polarised): from 45 s (16 atoms, 169 k-points, cell with vacuum) to 7.2 min (32 atoms, 104 k-points, cell with vacuum) on 16 vCPUs (Intel Xeon), summing to 33 min.", "Together these used 18 vCPU-hours.", "These runs were for 5 cuts of its faces together."]}}